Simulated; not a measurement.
{"formula": "AlN", "space_group": "P6_3mc", "property": "point defect", "of": {"defect": "P on N's site"}, "method": {"name": "r²SCAN supercell at one k-point, searched from several starting structures in PBEsol, corrected for its size, and set against HSE06's band edges, with the energies of the states that are stable or nearly so from a larger supercell of 156 atoms", "program": "VASP 6.6.1, with our DFT code for the band edges and the permittivity, and pydefect 0.10.1 for the correction", "known_error": "This sort of defect wasn't checked systematically, but donors' levels deeper than 0.1 eV were 0.4 eV from measured ones on average, and anion vacancies' 0.6 eV; formation energies were 0.5 eV off for Schottky and Frenkel pairs, nearly all in halides, and a like calculation of neutral oxygen vacancies was 0.8 eV off; those tests had no larger supercell."}, "notes": ["Charges from +4 to −2 were calculated, in a supercell of 64 atoms whose images lie 9.6 Å apart. There, at one mean-value k-point, away from Γ, VASP relaxed 34 defect structures with PBEsol, and then, with r²SCAN, the best at each charge that the defect held. A relaxation stops, often at its first step in the second functional, once it is predicted to gain under 4 meV more in the first or 8 meV in the second, and that gain is counted. One that runs out of steps may have up to 50 meV left. The size correction (after Kumagai and Oba) uses a static permittivity of 7.7 to 9.1 by axis.", "N₂ is taken as no richer than at 1000 K and 1 bar, and all else is at 0 K.", "The remaining notes are on the crystal's structure and ground state.", "The gap in r²SCAN is typically 20 to 30% too narrow, by our tests."], "caution": "The crystal's structure or ground state is in some doubt; see the notes after the results.", "values": {"host_band_gap_eV": 5.6, "stable_charges": [3, 2, 1, 0], "transition_levels": [{"charges": "+3/+2", "above_valence_band_eV": 0.45, "below_conduction_band_eV": 5.15}, {"charges": "+2/+1", "above_valence_band_eV": 0.49, "below_conduction_band_eV": 5.11}, {"charges": "+1/0", "above_valence_band_eV": 1.17, "below_conduction_band_eV": 4.43}], "formation_energy_with_fermi_level_at_valence_band_top_eV": {"+4": 0.7, "+3": 0.66, "+2": 1.1, "+1": 1.6, "0": 2.77, "-1": 8.61, "-2": 14.83}, "formation_energy_with_fermi_level_in_mid_gap_eV": 2.77, "growth_for_these_energies": {"favours_the_defect": "most", "chemical_potentials_from_elements_at_0_K_eV": {"P": 0.0, "N": -1.77}, "in_equilibrium_with": ["solid AlP from the Materials Project"]}, "unpaired_electrons": {"+3": 1, "+2": 0, "+1": 1, "0": 0}, "capture_of_a_carrier": {"charge_before": 1, "captures": "electron", "zero_phonon_line_eV": 4.43, "relaxation_energy_eV": 0.7, "mean_phonon_energy_meV": 73, "huang_rhys_factor": 9.5, "classical_barrier_to_nonradiative_capture_eV": 4.97, "emission_peak_if_radiative_eV": 3.73, "emission_width_at_300_K_eV": 0.57}}, "structure": {"cell": {"a": 3.107, "c": 4.979}, "sites": [["Al", "2b", "1/3", "2/3", 0], ["N", "2b", "1/3", "2/3", 0.3816]], "relaxed_in": "r²SCAN", "starting_structure": "a measured one from the Crystallography Open Database"}, "ground_state": {"method": "r²SCAN", "program": "our DFT code", "energy_above_hull_meV_per_atom": 0, "magnetic_order": "none"}, "notes_on_the_results": {"notes": ["Aligned by the mean electrostatic potential, HSE06's valence-band top lies 0.67 eV below r²SCAN's, and its conduction-band bottom 0.02 eV above r²SCAN's, whose gap is 4.91 eV with the supercell's settings. Unless it is said below, a deep level stays put while those edges move, so its depth changes by that edge's shift.", "With r²SCAN, VASP also relaxed the states that are stable or nearly so in a larger supercell, of 156 atoms whose images lie 12.3 Å apart, and corrected them likewise. That changed their energies by +0.02 eV at +4, −0.20 eV at +3, −0.08 eV at +2, −0.11 eV at +1, −0.04 eV at +1 with the hole trapped, −0.06 eV at 0 and +0.01 eV at −1. The results include those changes, while the structures, the relaxation that follows a capture and any other state's energy are the first cell's. Counting from the valence-band top, the first cell alone gave (+4/+3) at 0.18 eV; (+3/+2) at 0.32 eV; (+2/+1) at 0.53 eV; (+1/0) at 1.11 eV. A still larger cell might move (+3/+2) by up to as much again, either way.", "No negative state was found to be stable in the gap (though the crossing (0/−1) lies only 0.25 eV inside the conduction band).", "At a charge of 0, it has 4 Al at 2.18 to 2.22 Å, where N had 4 Al at 1.89 Å. At a charge of +1, with one unpaired electron and 41% of the atoms' spin on one P, it has 4 Al at 2.19 to 2.38 Å, where N had 4 Al at 1.89 Å. At a charge of +2, it has 1 N at 1.92 Å and 3 Al at 2.19 to 2.32 Å, where N had 4 Al at 1.89 Å, and lies 0.5 Å off the site, and 2 Al atoms have moved 0.7 to 0.8 Å off their sites. At a charge of +3, with one unpaired electron and 46% of the atoms' spin on one P, it has 1 N at 1.80 Å, where N had 4 Al at 1.89 Å, and lies 0.6 Å off the site, and 2 Al atoms have moved 0.7 to 0.9 Å off their sites.", "At a charge of +4 it or the atoms near it can rearrange, but the best such structure that was found misses being stable by 0.04 eV where it comes nearest: it has 2 N at 1.76 to 1.88 Å, where N had 4 Al at 1.89 Å, and lies 1.1 Å off the site, and 2 Al atoms have moved 0.7 to 0.9 Å away from the defect's site.", "At a charge of +1 the defect can capture an electron from the conduction-band bottom, which frees 4.43 eV. The atoms then move, by 1.1 amu^½ Å in mass-weighted distance, and give 0.70 eV to phonons, so the emission peaks at 3.73 eV. Of that relaxation, 0.24 eV is the correction for the cell's size, mostly for the ions' polarisation beyond it. The motion and its forces are only those within the cell. By the forces that set off that motion, the phonons' mean energy is 73 meV, and so the Huang–Rhys factor is 9.5. That makes the band 0.53 eV wide at half its height in the cold, and 0.57 eV at 300 K. The two states' parabolas cross 5.0 eV up, which is the classical barrier to capture without light. Any error in HSE06's gap passes into these energies. Stiff modes rule the phonons' mean energy, so the Huang–Rhys factor is a lower bound. In our tests in GaN, this method's emission peaks were 0.15 to 0.9 eV too low.", "The size correction reaches 4.1 eV in the first supercell, so the energy at a charge of +4 and +3 is less sure. The level (+3/+2) lies inside r²SCAN's own valence band, and would leave the gap if it moved with that edge to HSE06's. The level (+2/+1) lies inside r²SCAN's own valence band, and would leave the gap if it moved with that edge to HSE06's. The charge +2 is stable by only 0.02 eV, which is within this method's error, so it may not be stable at all. An electron that might trap itself beside it wasn't sought. Only the nearest neighbours are listed, so longer bonds may be left out. HSE06 often makes so wide a gap too narrow, by a few tenths of an eV or, in the widest, by over 2 eV, so levels may lie further from one edge or both than is given, and one just inside the true gap may be missed. The edges' error also passes into the formation energies of charged states, and of those with a shallow or localised carrier.", "The remaining notes are on the crystal's structure and ground state.", "Only estimates put some other structures of this formula higher, so one may still be lower. They rest partly on a stored DFT result in our DFT code's r²SCAN, and partly on structures that a learned potential relaxed, and DFT didn't."]}, "run_times": {"this_property": ["Our DFT code, r²SCAN single point (4 atoms, 320 k-points): 4 s on 4 vCPUs (AMD EPYC).", "Our DFT code, HSE06 single point (4 atoms, 144 k-points): 3 s on 16 vCPUs (AMD EPYC).", "Our DFT code, r²SCAN single point with band energies (4 atoms, 600 k-points, bands at 4 k-points): 4 s on 4 vCPUs (AMD EPYC).", "Our DFT code, r²SCAN DFPT Γ-point phonons, permittivity and Born charges with their ground state (4 atoms, 320 k-points, 320-point k-mesh for the density and further k-points of its own for the field's response): 8 s on 4 vCPUs (Intel Xeon).", "pydefect, finite-size charge corrections, 50 runs: 2 to 4 s each on 4 vCPUs, summing to 1.8 min.", "Its runs, timed or not, include those on the perfect crystal, and any on an element, but not those behind its hull of competing phases."]}}